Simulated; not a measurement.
{"material": "amorphous Ge₄₄Se₃₅Te₂₁", "family": "infrared chalcogenide glasses", "design": {"base": "Ge", "second": "Te", "second_percent": 21, "third": "Se", "third_percent": 35, "fourth": null, "fourth_percent": 0}, "nominal_atomic_percent": {"Ge": 44.0, "Se": 35.0, "Te": 21.0}, "method": "One cell of this glass, which learned potentials quenched from the melt and DFT then relaxed. One cell's values scatter about the glass's. The melts were cooled under a load, which was chosen to bring six trial glasses near their measured densities. So fast a quench leaves more disorder than a real glass has, and the composition may really crystallise or unmix. The cells were relaxed in r²SCAN+rVV10 at one k-point, without spin, first by VASP and then more tightly by our DFT code, which moved this cell's atoms by up to 0.61 Å. The density, the neighbours, the spectrum and HSE06's levels are our DFT code's, of the cells as it left them. The moduli, the formation energy and any dielectric constant are VASP's, of the cells as VASP had left them. A cell counts as relaxed if no force is over 0.15 eV/Å. A learned potential proposes how the ions follow a strain or a field, and directions in which it slides are pinned. That can leave one cell's modulus a fifth too high. The moduli are Voigt's averages, an upper bound. Neighbours are counted within 0.4 Å of the sum of their covalent radii but not across four-membered rings, and their means are over the atoms. The mean bond length averages each kind of bond's median. The formation energy is from the elements' crystals and molecules, whose runs had their own cutoff and k-meshes, with no correction. The electrons' responses are plain r²SCAN's. The spectrum is our DFT code's, of independent electrons on a 2×2×2 mesh, with the empty bands raised by HSE06's shift. Tauc's line is fitted where α is 100,000 to 400,000 per cm. The index is at 1550 nm, from that spectrum alone. The index leaves out the defects' absorption, below the Tauc gap or under 0.25 eV in r²SCAN. From that cut up to the foot of the range of Tauc's fit, or to 0.2 eV above the cut if that is higher, ε₂ is capped by a curve of Tauc's form, (1 − cut/E)², which is scaled to meet the spectrum there, so that ε₂ falls to zero with no step. That shape is a choice. The cut, and the share of ε₂ that the cap keeps, are the whole glass's. A nearly gapless cell's index can be a fifth from the others'. In plain r²SCAN this cell's gap is 0.50 eV at Γ, but 0.25 eV on the spectrum's mesh, so a gap at Γ overstates its band gap.", "check_against_measurements": {"summary": "Against measurements on chalcogenide films and glasses, this method's mean error, and its root-mean-square error in a change, were: density 3% low and 4% (32 cases, and 1 with no value); Young's modulus 14% low and 20% (32 cases); index 7% high and 11% (18 cases); dielectric constant κ 4% high and 24% (8 cases, and 2 with no value); Tauc gap 22% low and 29% (27 cases). Over amorphous materials of all sorts, they were 1% high and 2% for 50 bond lengths, and 1% high and 13% for 53 coordination numbers. Between like materials the Tauc gap did no better than predicting no change. There were too few cases to judge dielectric constant κ. No formation energy or thermal conductivity was compared. The check didn't have the cap on the spectrum, or our DFT code's relaxation, spectra and levels, so the errors with those are untested.", "properties": {"density": {"bar": "met", "least_change_taken_as_resolved": "10%"}, "Young's modulus": {"bar": "missed, with an error in a change of 20%, against a bar of 13% and 44% for predicting no change", "least_change_taken_as_resolved": "22%"}, "refractive index": {"bar": "missed, with an error in a change of 11%, against a bar of 3.5% and 22% for predicting no change", "least_change_taken_as_resolved": "13%"}, "mean bond length": {"bar": "missed, with an error in a change of 2.7% among films, against a bar of 2% and 22% for predicting no change", "least_change_taken_as_resolved": "4%"}, "mean coordination number": {"bar": "missed, with an error in a change of 13% (15% among films), against a bar of 10% and 69% for predicting no change", "least_change_taken_as_resolved": "17%"}}, "failed": {"Tauc gap, between like materials": "an error in a change of 29%, against a bar of 9% and 24% for predicting no change"}}, "atoms_in_the_cell": {"Ge": 44, "Se": 35, "Te": 21}, "density_g_per_cm3": 4.957, "youngs_modulus_gpa": null, "mean_coordination": 2.88, "mean_bond_length_angstrom": 2.534, "formation_energy_ev_per_atom": -0.064, "refractive_index": 3.659, "tauc_gap_ev": 0.6, "bulk_modulus_gpa": null, "shear_modulus_gpa": null, "hse06_gap_between_levels_at_gamma_ev": 0.786, "failures": ["It gave no response to a field. As VASP had left it, its gap in r²SCAN is under 0.25 eV, which is too narrow for a finite field."], "structure_from_the_learned_potential": {"cubic_cell_side_angstrom": 14.228, "positions_angstrom": {"Ge": [[12.041, 11.561, 2.957], [6.261, 7.03, 3.777], [3.01, 3.748, 6.596], [14.082, 13.571, 8.675], [6.586, 11.993, 12.638], [6.976, 2.306, 4.786], [12.972, 2.376, 13.55], [12.991, 2.66, 10.911], [4.493, 11.422, 0.789], [12.816, 2.897, 8.144], [11.777, 8.2, 12.352], [13.779, 6.05, 9.06], [2.303, 6.174, 9.68], [12.828, 0.382, 4.95], [7.525, 7.979, 0.282], [4.1, 8.902, 0.833], [1.79, 5.648, 3.55], [7.908, 13.221, 10.791], [12.014, 6.24, 6.313], [10.078, 0.897, 2.48], [0.415, 8.022, 1.154], [13.586, 0.605, 1.036], [2.009, 3.453, 12.499], [3.628, 12.711, 7.873], [8.579, 10.235, 0.611], [7.705, 5.354, 2.601], [8.953, 0.357, 4.732], [7.784, 8.707, 7.062], [10.304, 8.393, 4.03], [11.39, 8.486, 8.543], [7.359, 13.227, 7.291], [7.224, 3.735, 0.832], [9.281, 2.413, 0.699], [9.303, 2.253, 8.397], [7.69, 2.531, 11.71], [1.063, 7.363, 13.048], [4.114, 3.717, 3.163], [14.005, 10.881, 12.333], [8.683, 9.568, 11.137], [4.871, 7.422, 5.804], [5.182, 6.824, 8.207], [2.942, 14.172, 14.011], [6.01, 0.99, 7.828], [0.266, 11.432, 5.513]], "Se": [[13.284, 6.374, 12.193], [0.26, 13.308, 3.896], [13.238, 11.671, 7.578], [1.755, 9.435, 12.136], [3.824, 2.107, 13.301], [6.635, 4.381, 12.83], [7.241, 3.024, 7.452], [13.99, 4.672, 6.887], [2.852, 5.86, 12.194], [8.576, 0.907, 13.181], [1.19, 2.756, 10.411], [8.324, 7.244, 5.236], [10.775, 6.208, 8.545], [14.153, 1.12, 6.904], [13.51, 8.079, 7.443], [6.934, 12.14, 0.854], [0.534, 3.868, 0.021], [1.962, 13.203, 9.605], [10.793, 3.129, 6.807], [7.393, 7.294, 8.941], [5.697, 9.675, 6.276], [9.563, 10.563, 2.875], [9.856, 9.921, 7.297], [8.747, 3.858, 4.082], [4.057, 12.372, 12.757], [7.337, 12.693, 4.996], [3.555, 8.213, 9.222], [6.092, 9.03, 2.469], [9.705, 11.105, 12.922], [1.868, 3.207, 3.787], [12.042, 9.755, 10.524], [3.693, 5.788, 2.03], [9.498, 3.445, 10.446], [5.146, 4.272, 5.248], [13.222, 9.74, 4.514]], "Te": [[12.645, 9.587, 0.311], [10.941, 12.85, 5.199], [3.401, 13.309, 2.23], [12.35, 0.065, 10.478], [6.146, 9.405, 12.219], [2.77, 11.076, 5.895], [9.426, 7.164, 12.253], [5.664, 1.967, 2.004], [6.616, 11.513, 9.109], [4.339, 4.478, 9.061], [9.694, 6.859, 1.858], [2.053, 9.449, 2.515], [0.602, 13.6, 13.086], [12.133, 2.356, 3.418], [2.281, 6.958, 5.795], [3.783, 1.013, 6.533], [11.101, 4.071, 14.213], [5.87, 0.95, 10.483], [9.672, 13.89, 8.344], [11.29, 13.504, 0.775], [13.623, 6.152, 2.657]]}}, "structure_relaxed_by_dft": {"cubic_cell_side_angstrom": 14.25, "positions_angstrom": {"Ge": [[12.118, 11.483, 2.925], [6.255, 7.029, 4.043], [2.888, 4.054, 6.439], [14.081, 13.542, 8.653], [7.073, 11.972, 12.747], [6.881, 2.343, 4.698], [13.028, 2.327, 13.534], [12.94, 2.717, 10.948], [4.547, 11.486, 0.723], [12.635, 2.713, 8.123], [11.798, 8.125, 12.398], [13.84, 5.841, 9.193], [2.251, 6.398, 9.721], [12.879, 0.251, 4.938], [7.351, 7.989, 0.416], [4.046, 8.936, 0.896], [1.591, 5.455, 3.42], [8.241, 13.326, 10.646], [12.153, 6.19, 6.435], [10.098, 0.913, 2.439], [0.374, 7.95, 1.209], [13.611, 0.597, 1.067], [1.98, 3.509, 12.523], [3.63, 12.634, 7.866], [8.56, 10.149, 0.827], [7.743, 5.536, 2.6], [9.048, 0.492, 4.737], [8.066, 8.655, 7.11], [10.403, 8.297, 4.13], [11.562, 8.433, 8.668], [7.331, 13.349, 7.224], [7.25, 3.891, 0.828], [9.269, 2.495, 0.714], [9.214, 2.431, 8.323], [7.658, 2.538, 11.751], [1.088, 7.351, 13.134], [4.055, 3.678, 3.029], [14.051, 10.933, 12.437], [8.653, 9.44, 11.234], [4.654, 8.266, 5.673], [5.033, 7.291, 8.008], [2.981, 14.226, 13.901], [5.94, 1.038, 7.871], [0.207, 11.315, 5.555]], "Se": [[13.367, 6.353, 12.175], [0.26, 13.149, 3.892], [13.169, 11.655, 7.573], [1.773, 9.471, 12.28], [3.849, 2.168, 13.21], [6.698, 4.472, 12.806], [7.082, 3.122, 7.51], [13.998, 4.463, 7.006], [2.88, 5.909, 12.252], [8.38, 0.934, 13.338], [1.147, 2.933, 10.409], [8.486, 7.08, 5.351], [10.849, 6.189, 8.652], [14.221, 0.996, 6.845], [13.675, 7.952, 7.626], [6.999, 12.108, 1.005], [0.572, 3.785, 0.086], [1.925, 13.075, 9.583], [10.666, 3.323, 6.725], [7.266, 7.43, 8.975], [6.398, 9.976, 6.124], [9.61, 10.485, 3.001], [10.11, 9.873, 7.403], [8.675, 3.853, 4.002], [4.222, 12.481, 12.758], [7.33, 12.939, 4.889], [3.424, 8.478, 9.345], [6.047, 8.997, 2.482], [9.605, 11.057, 13.07], [1.843, 3.028, 3.66], [12.018, 9.768, 10.645], [3.513, 5.715, 1.904], [9.592, 3.264, 10.52], [5.14, 4.302, 5.086], [13.155, 9.618, 4.625]], "Te": [[12.644, 9.512, 0.316], [10.919, 12.822, 5.091], [3.389, 13.407, 2.11], [12.406, 0.038, 10.499], [6.169, 9.361, 12.464], [2.728, 10.934, 5.944], [9.472, 7.078, 12.327], [5.744, 2.008, 1.932], [6.933, 11.549, 9.09], [4.245, 4.858, 8.801], [9.958, 6.769, 1.948], [1.962, 9.441, 2.573], [0.608, 13.718, 13.035], [12.176, 2.291, 3.453], [2.099, 6.651, 5.656], [3.656, 0.949, 6.743], [11.036, 4.038, 13.958], [6.023, 0.806, 10.546], [9.655, 14.101, 8.206], [11.291, 13.474, 0.812], [13.44, 6.06, 2.546]]}}, "structure_as_vasp_had_left_it": {"cubic_cell_side_angstrom": 14.256, "positions_angstrom": {"Ge": [[12.133, 11.541, 2.848], [6.273, 7.023, 3.875], [2.988, 3.933, 6.589], [14.072, 13.608, 8.62], [6.628, 12.004, 12.685], [7.008, 2.333, 4.738], [13.045, 2.363, 13.531], [12.987, 2.846, 10.951], [4.467, 11.45, 0.794], [12.819, 2.797, 8.107], [11.811, 8.097, 12.367], [13.745, 5.948, 8.999], [2.331, 6.288, 9.766], [12.84, 0.295, 4.897], [7.427, 8.028, 0.39], [4.052, 8.888, 0.893], [1.63, 5.557, 3.57], [8.051, 13.224, 10.762], [12.186, 6.344, 6.28], [10.065, 0.856, 2.43], [0.348, 7.936, 1.178], [13.622, 0.653, 1.068], [2.007, 3.53, 12.597], [3.575, 12.713, 7.827], [8.576, 10.24, 0.697], [7.859, 5.517, 2.574], [8.979, 0.368, 4.723], [7.879, 8.827, 7.069], [10.359, 8.458, 4.13], [11.662, 8.662, 8.488], [7.31, 13.25, 7.298], [7.28, 3.867, 0.833], [9.267, 2.437, 0.693], [9.307, 2.237, 8.394], [7.645, 2.526, 11.746], [1.06, 7.273, 13.122], [4.094, 3.703, 3.164], [14.031, 10.862, 12.373], [8.691, 9.491, 11.213], [4.774, 7.683, 5.805], [5.23, 6.986, 8.169], [2.95, 0.046, 13.978], [5.979, 1.001, 7.87], [0.185, 11.399, 5.514]], "Se": [[13.346, 6.287, 12.139], [0.199, 13.21, 3.806], [13.163, 11.698, 7.562], [1.723, 9.353, 12.17], [3.88, 2.212, 13.343], [6.703, 4.464, 12.83], [7.223, 3.018, 7.508], [13.997, 4.564, 6.793], [2.935, 5.875, 12.359], [8.361, 0.897, 13.311], [1.209, 2.917, 10.483], [8.38, 7.278, 5.273], [11.007, 6.341, 8.588], [14.248, 1.013, 6.777], [13.809, 8.013, 7.421], [6.92, 12.14, 0.908], [0.577, 3.817, 0.146], [1.913, 13.185, 9.57], [10.758, 3.178, 6.827], [7.465, 7.387, 8.942], [5.862, 9.828, 6.225], [9.592, 10.593, 2.892], [9.945, 9.997, 7.366], [8.762, 3.903, 4.072], [4.061, 12.413, 12.785], [7.306, 12.763, 4.974], [3.62, 8.326, 9.31], [6.058, 9.045, 2.486], [9.68, 11.081, 13.013], [1.877, 3.107, 3.825], [12.071, 9.788, 10.675], [3.568, 5.759, 2.056], [9.584, 3.251, 10.53], [5.184, 4.292, 5.226], [13.158, 9.685, 4.571]], "Te": [[12.633, 9.504, 0.283], [10.931, 12.809, 5.084], [3.379, 13.416, 2.166], [12.402, 0.177, 10.447], [6.172, 9.319, 12.417], [2.685, 11.023, 5.919], [9.465, 7.085, 12.304], [5.776, 2.035, 2.006], [6.678, 11.503, 9.158], [4.373, 4.63, 9.02], [10.06, 6.821, 1.979], [1.953, 9.415, 2.547], [0.615, 13.762, 13.068], [12.096, 2.316, 3.426], [2.144, 6.857, 5.835], [3.742, 1.027, 6.615], [11.032, 4.039, 14.024], [5.915, 0.858, 10.551], [9.669, 13.899, 8.272], [11.322, 13.502, 0.757], [13.446, 6.117, 2.642]]}}, "notes_on_the_results": {"why_null": "Values of youngs_modulus_gpa, bulk_modulus_gpa and shear_modulus_gpa that aren't known to be sound are left out."}, "run_times": ["melt and quench on a learned NEP in LAMMPS, and an anneal on PET-MAD-S 1.6, 6 runs (100 atoms): 1,076 to 1,292 s each on 4 vCPUs (AMD EPYC).", "r²SCAN+rVV10 relaxation in our DFT code, 6 runs (100 atoms): 69 to 175 s each on 8 vCPUs (AMD EPYC).", "r²SCAN optical spectrum and HSE06 levels in our DFT code, 6 runs (100 atoms): 114 to 471 s each on 16 vCPUs (AMD EPYC, Intel Xeon)."]}